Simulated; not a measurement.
{"formula": "Rb3U2NpTe6", "space_group": "C2/m", "property": "effective masses", "method": {"name": "r²SCAN+rVV10 without spin–orbit coupling or phonons, as the bare bands' conductivity masses, averaged over each edge's carriers at 300 K", "program": "The DFT code and BoltzTraP2 26.3.1"}, "notes": ["A carrier's mass is the harmonic mean over directions.", "The distance to the next band is the least at one k-point, among the states within 0.1 eV of the edge.", "The moments are held in their order, which a real crystal may have lost at 300 K. Another order, even of nearly the same energy, can halve or double a heavy mass.", "Values are capped at 50 mₑ. A heavier mass is only rough, and the interpolation's noise can make it far too light.", "In reality an actinide's 5f bands are much changed by spin–orbit coupling and by correlation, which are left out, so the figures for any edge that is made of them are only a rough guide.", "The remaining notes are on the crystal's structure and ground state.", "A partly filled 5f shell has several states in r²SCAN, and a calculation can end in one that is up to 0.1 eV per atom above the lowest, with another gap and another ranking of the magnetic orders.", "The ground state's moments on uranium and neptunium are the spins alone, without the orbital moments that spin–orbit coupling brings. The real moments on uranium and neptunium, and their order, may be quite different, or they may vanish.", "The ground state's band edges weren't searched for again with spin–orbit coupling, so its gap with that may be too wide. The ground state's two gaps alone don't show whether spin–orbit coupling has inverted the bands.", "With spin–orbit coupling a gap in r²SCAN+rVV10 is usually too narrow, unless the bands are inverted, so it needn't be nearer the real one than the gap without.", "r²SCAN+rVV10 can choose the wrong magnetic order, or give one to a crystal that really has none."], "caution": "Some of these results are doubtful; see the notes after them.", "structure": {"cell": {"a": 8.009, "b": 13.866, "c": 8.834, "beta": 107.56}, "sites": [["Rb", "2a", 0, 0, 0], ["Rb", "4g", 0, 0.3331, 0], ["U", "4h", 0, 0.1666, 0.5], ["Np", "2d", 0, 0.5, 0.5], ["Te", "4i", 0.2364, 0, 0.7071], ["Te", "8j", 0.2352, 0.3338, 0.707]], "relaxed_in": "r²SCAN+rVV10", "starting_structure": "a calculated one from the Alexandria database"}, "values": {"electron_mass_mₑ": 0.6, "electron_masses_by_direction_mₑ": {"along a": 0.38, "along b": 0.5, "normal to the ab plane": 2.3}, "electron_density_of_states_mass_mₑ": 1.7, "effective_density_of_conduction_states_at_300_K_per_cm3": 5.4e+19, "distance_to_the_next_conduction_band_of_its_spin_eV": 0.09, "hole_mass_mₑ": 4.9, "hole_masses_by_direction_mₑ": {"along a": 2.5, "along b": 4.5, "normal to the ab plane": "over 50"}, "hole_density_of_states_mass_mₑ": 6.2, "effective_density_of_valence_states_at_300_K_per_cm3": 3.9e+20, "distance_to_the_next_valence_band_of_its_spin_eV": 0.01}, "ground_state": {"method": "r²SCAN+rVV10", "program": "dft", "energy_above_hull_meV_per_atom": 0, "magnetic_order": "antiferromagnetic"}, "notes_on_the_results": {"notes": ["Spin–orbit coupling, which is left out, takes much of r²SCAN+rVV10's gap, so the real masses may be far from these, and even several times lighter.", "Holes: 2.55 mₑ along a, 4.48 along b and over 7300 normal to the ab plane, with a harmonic mean of 4.88. Their density-of-states mass, with all bands and valleys, is 6.18 mₑ. At the edge's own wavevector, the next band of its spin lies 0.04 eV lower. Among the states within 0.1 eV of the edge, that vertical distance falls to about 0.01 eV.", "HSE06 puts a band edge in another valley, so the masses may differ from these.", "The gap of these bands, 0.42 eV, is well under HSE06's, 1.30, so their edges may be other states than the real ones, or have other shapes.", "The magnetic cell is twice as large as the crystal's primitive cell. That folds the bands, so the next band can be the same one, brought from another wavevector.", "The remaining notes are on the crystal's structure and ground state.", "In r²SCAN+rVV10, a gap as narrow as this crystal's is often half the real one, or less."], "on_the_method": {"known_error": "We have no test on magnets or on bands as narrow as its holes', whose masses depend strongly on the functional, and whose real carriers often hop as small polarons."}}, "run_times": {"this_property": ["r²SCAN+rVV10 single point with band energies, 7 runs (24 atoms, 64 k-points, spin-polarised): from 46 min (bands at 22 k-points) to 78 min (bands at 320 k-points) on 16 vCPUs (Intel Xeon), summing to 7.1 h.", "BoltzTraP2, band interpolation and Boltzmann transport (24 atoms, 22 bands, 656 irreducible k-points): 16 s on 4 vCPUs (AMD EPYC).", "Together these used 114 vCPU-hours."]}}